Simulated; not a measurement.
{"formula": "ZnS", "space_group": "F-43m", "property": "a dopant's or impurity's charge states, levels and formation energy", "of": {"defect": "Ge on Zn's site"}, "series": ["Guests on Zn's site in ZnS (F-43m)", "Ge on Zn's site in different crystals"], "results": {"r²SCAN": {"method": {"name": "r²SCAN supercell at one k-point, searched from several starting structures in PBEsol, corrected for its size, and set against HSE06's band edges, with the energies of the states that are stable or nearly so from a larger supercell of 128 atoms", "program": "VASP 6.6.1 for the supercells and the alignment of the band edges, and our DFT code for the host's permittivities, gap in HSE06 and competing phases, with our own scripts for the search, the relaxations and the size correction", "known_error": "As it's run here, against 16 measured levels of s and p elements on a site (12 in Si or Ge), this method was 0.09 eV off on average, or 7% of the gap (34% at worst), where guessing mid-gap is 31% off. That passed our mark. It gave no value for 2 more. The tests of the method as it's run here weren't blind: the calculation, and our rules for which values count, were refined after results on those cases had been seen, though nothing was fitted to them. Formation energies were checked only for 8 interstitial 3d metals in Si, and were 0.43 eV (16%) from measured ones on average, and mostly too low.", "formation_energies": "They are VASP's, all raised by 0.03 eV, which is our DFT code's difference from it on single points at a charge of 0, each with its own elements. That is because VASP's PAW files here are lighter."}, "values": {"host_band_gap_in_HSE06_eV": 3.38, "stable_charges": [2, 1, 0], "transition_levels": [{"charges": "+2/+1", "above_valence_band_eV": 1.44, "below_conduction_band_eV": 1.94}, {"charges": "+1/0", "above_valence_band_eV": 1.67, "below_conduction_band_eV": 1.7}], "formation_energy_with_fermi_level_at_valence_band_top_eV": {"+2": -1.64, "+1": -0.2, "0": 1.47, "-1": 4.99, "-2": 8.56}, "formation_energy_with_fermi_level_in_mid_gap_eV": 1.47, "growth_for_these_energies": {"favours_the_defect": "most", "chemical_potentials_from_elements_at_0_K_eV": {"Ge": 0.0, "Zn": -1.36}, "in_equilibrium_with": ["elemental Ge", "solid GeS₂ from the Materials Project"]}, "unpaired_electrons": {"+2": 0, "+1": 1, "0": 0}}, "bader_charges": {"method": "Bader's partition of r²SCAN's density in our DFT code, on VASP's structures and spins, in units of e. They are usually much smaller than formal charges.", "by_the_cell's_charge": {"+2": {"guest": 1.46, "atom_that_it_replaces": 0.97, "nearest_neighbours": [{"element": "S", "count": 4, "mean_charge": -0.86, "in_the_perfect_crystal": -0.97}]}, "+1": {"guest": 1.08, "atom_that_it_replaces": 0.97, "nearest_neighbours": [{"element": "S", "count": 4, "mean_charge": -0.88, "in_the_perfect_crystal": -0.97}]}, "0": {"guest": 0.89, "atom_that_it_replaces": 0.97, "nearest_neighbours": [{"element": "S", "count": 4, "mean_charge": -0.95, "in_the_perfect_crystal": -0.97}]}}}, "second_code": {"method": "Our DFT code repeated the stable states in r²SCAN as single points on VASP's structures and spins, with its own PAW files and its own energies of the elements. It then searched each for a lower electronic state, with the spin free and the atoms held. The structures, the band edges, any change in a larger supercell and any hydrogen-like estimate are taken from the first calculation, so those aren't checked.", "levels_above_valence_band": {"(+2/+1)": {"VASP_eV": 1.44, "dft_eV": 1.47, "difference_as_percent_of_the_gap": 0.9}, "(+1/0)": {"VASP_eV": 1.67, "dft_eV": 1.69, "difference_as_percent_of_the_gap": 0.5}}, "formation_energy_from_the_elements_in_mid_gap": {"VASP_eV": 2.81, "dft_eV": 2.84, "difference_as_percent": 1.0}, "search_by_charge": {"+2": "It found no state more than 0.05 eV lower.", "+1": "It found no state more than 0.05 eV lower.", "0": "It found no state more than 0.05 eV lower."}}, "g0w0": {"method": "Our DFT code ran G₀W₀ from r²SCAN, without spin–orbit coupling, on the host's own cell, with a k-mesh of 4×4×4, and on the defect's closed shells, with the supercell's 54 sites and one k-point. A closed shell's quasiparticle gives the level with the atoms held, and our own code corrects that for the cell's size, taking its charge as a point. VASP's energy of the relaxation that follows is added where an electron leaves, and subtracted where one arrives. A level that takes several electrons at once is the mean of its steps. These levels weren't converged in the cell's size or checked against measurements, and a d or f level can depend strongly on the functional from which G₀W₀ starts.", "host's_gap_eV": 3.76, "levels": {"(+2/+1)": {"r²SCAN's_level_as_percent_of_HSE06's_gap": 43, "G₀W₀'s_level_above_its_valence_band_eV": 1.77, "as_percent_of_its_gap": 47, "steps": [{"from_charge": 2, "to_charge": 1, "G₀W₀'s_level_with_the_atoms_held_eV": 2.61, "r²SCAN's_relaxation_energy_eV": 0.84, "change_in_a_larger_supercell_eV": 0.01}]}, "(+1/0)": {"r²SCAN's_level_as_percent_of_HSE06's_gap": 50, "G₀W₀'s_level_above_its_valence_band_eV": 1.91, "as_percent_of_its_gap": 51, "steps": [{"from_charge": 0, "to_charge": 1, "G₀W₀'s_level_with_the_atoms_held_eV": 1.37, "r²SCAN's_relaxation_energy_eV": 0.54, "change_in_a_larger_supercell_eV": -0.01}]}}}}, "HSE06": {"method": {"name": "HSE06 supercell at one k-point, with the atoms relaxed from where r²SCAN left them after a search in PBEsol, and also from where the other hybrid did, and corrected for its size, with r²SCAN's changes of energy in a larger supercell of 128 atoms", "program": "Our DFT code, after the semilocal runs in VASP 6.6.1, with our own scripts for the search, the relaxations and the size correction", "known_error": "As it's run here, against 18 measured levels of s and p elements on a site (13 in Si or Ge), this method was 0.08 eV off on average, or 9% of the gap (36% at worst), and mostly too high, where guessing mid-gap is 32% off. That passed our mark. The tests of the method as it's run here weren't blind: the calculation, and our rules for which values count, were refined after results on those cases had been seen, though nothing was fitted to them."}, "values": {"host_band_gap_eV": 3.38, "stable_charges": [2, 1, 0], "transition_levels": [{"charges": "+2/+1", "above_valence_band_eV": 1.61, "below_conduction_band_eV": 1.77}, {"charges": "+1/0", "above_valence_band_eV": 1.72, "below_conduction_band_eV": 1.66}]}}, "DD-RSH-CAM": {"method": {"name": "DD-RSH-CAM supercell at one k-point, with the atoms relaxed from where r²SCAN left them after a search in PBEsol, and also from where the other hybrid did, and corrected for its size, with r²SCAN's changes of energy in a larger supercell of 128 atoms", "program": "Our DFT code, after the semilocal runs in VASP 6.6.1, with our own scripts for the search, the relaxations and the size correction", "known_error": "As it's run here, against 16 measured levels of s and p elements on a site (13 in Si or Ge), this method was 0.10 eV off on average, or 10% of the gap (42% at worst), and mostly too high, where guessing mid-gap is 31% off. That passed our mark. It gave no value for 2 more. The tests of the method as it's run here weren't blind: the calculation, and our rules for which values count, were refined after results on those cases had been seen, though nothing was fitted to them."}, "values": {"host_band_gap_eV": 4.09, "stable_charges": [2, 1, 0, -1], "transition_levels": [{"charges": "+2/+1", "above_valence_band_eV": 2.18, "below_conduction_band_eV": 1.91}, {"charges": "+1/0", "above_valence_band_eV": 2.24, "below_conduction_band_eV": 1.85}, {"charges": "0/-1", "above_valence_band_eV": 4.03, "below_conduction_band_eV": 0.06}], "capture_of_a_carrier": {"charge_before": 1, "captures": "hole", "zero_phonon_line_eV": 2.18, "relaxation_energy_eV": 0.81, "mean_phonon_energy_meV": 37, "huang_rhys_factor": 22.1, "classical_barrier_to_nonradiative_capture_eV": 0.58, "emission_peak_if_radiative_eV": 1.37, "emission_width_at_300_K_eV": 0.52}}}}, "formation_energy_from_the_elements_in_mid_gap": {"about": "The guest comes from its element at 0 K, and any atom that it replaces returns to its own, so no compound limits their chemical potentials. The Fermi level is in the middle of HSE06's gap, and each method has its own lowest charge there. The elements have r²SCAN's structures and magnetic orders in each method, but for weak moments and moves worth under 0.05 eV, and any change that r²SCAN found in a larger supercell is added in each. Unless it's noted otherwise, the r²SCAN and rev-vdW-DF2 values are VASP's, shifted by our DFT code's difference from it on single points in r²SCAN. The HSE06 value comes from the same code and supercells as its levels, with no dispersion forces. The rev-vdW-DF2 value comes from single points in VASP on r²SCAN's structures and spins, at each charge within 0.5 eV of the lowest in r²SCAN. HSE06's and rev-vdW-DF2's formation energies haven't been checked against measurements. The charge in mid-gap is 0 in r²SCAN, +1 in HSE06, 0 in rev-vdW-DF2.", "r²SCAN": {"program": "VASP, shifted towards our DFT code", "charge": 0, "energy_eV": 2.84}, "HSE06": {"program": "our DFT code", "charge": 1, "energy_eV": 2.9, "by_charge_with_fermi_level_at_valence_band_top_eV": {"+2": -0.4, "+1": 1.21, "0": 2.92}}, "rev-vdW-DF2": {"program": "VASP, shifted towards our DFT code", "charge": 0, "energy_eV": 2.28}, "agreement": {"on_the_sign": "they agree", "spread_eV": 0.62, "spread_as_percent_of_the_mean_size": 23}}, "explaining_quantities": {"about": "These are for the first supercell, and the charges that came out stable, except those whose energy is only an estimate. Each functional relaxes from the last one's structure, and stops once it's predicted to gain under 8 meV more (16 in r²SCAN, after its first step), so distances may be a few hundredths of an Å off its own minimum, or still the last one's. One k-point can split bonds that should be equal, by as much as 6% for a soft centre in a narrow gap, and so a splitting of that size doesn't show a real distortion. A guest's move off its site may be false too. Orbitals are Kohn–Sham ones at the supercell's one k-point, which misses the band edges, and count from that functional's own valence-band top with no correction for the cell's charge, so they aren't transition levels. The nearest atoms needn't all be bonded.", "host_band_edges_on_r²SCAN's_structure_with_the_mean_potentials_aligned": {"r²SCAN": {"valence_band_top_eV": 0.0, "conduction_band_bottom_eV": 2.7}, "HSE06": {"valence_band_top_eV": -0.45, "conduction_band_bottom_eV": 2.92}}, "host_static_permittivity_in_r²SCAN_principal_values": [8.5, 8.5, 8.5], "r²SCAN": {"moments_and_shares": "within VASP's atomic spheres", "nearest_atoms_of_the_replaced_atom_Å": {"S": [2.33, 2.33, 2.34, 2.34]}, "by_charge": {"+2": {"nearest_atoms_Å": {"S": [2.25, 2.25, 2.25, 2.25]}, "guest_off_its_site_Å": 0.01, "largest_move_of_a_host_atom_Å": 0.11, "the_cell's_moment_μB": 0, "highest_filled_orbital": {"eV": -0.19, "percent_on_the_guest": 0}, "lowest_empty_orbital": {"eV": 2.07, "percent_on_the_guest": 33}}, "+1": {"no_atom_moved_in_this_functional": true, "nearest_atoms_Å": {"S": [2.42, 2.42, 2.43, 2.43]}, "guest_off_its_site_Å": 0.04, "largest_move_of_a_host_atom_Å": 0.11, "the_cell's_moment_μB": 1, "moment_on_the_guest_μB": 0.19, "highest_filled_orbital": {"eV": 1.05, "percent_on_the_guest": 29}, "lowest_empty_orbital": {"eV": 1.64, "percent_on_the_guest": 30}}, "0": {"no_atom_moved_in_this_functional": true, "nearest_atoms_Å": {"S": [2.52, 2.53, 2.54, 2.55]}, "guest_off_its_site_Å": 0.23, "largest_move_of_a_host_atom_Å": 0.33, "the_cell's_moment_μB": 0, "highest_filled_orbital": {"eV": 1.18, "percent_on_the_guest": 27}, "lowest_empty_orbital": {"eV": 3.49, "percent_on_the_guest": 26}}}}, "HSE06": {"moments_and_shares": "Hirshfeld's and Voronoi's, in our DFT code", "nearest_atoms_of_the_replaced_atom_Å": {"S": [2.33, 2.33, 2.34, 2.34]}, "by_charge": {"+2": {"no_atom_moved_in_this_functional": true, "nearest_atoms_Å": {"S": [2.25, 2.25, 2.25, 2.25]}, "guest_off_its_site_Å": 0.01, "largest_move_of_a_host_atom_Å": 0.11, "the_cell's_moment_μB": 0, "highest_filled_orbital": {"eV": -0.22, "percent_on_the_guest": 0}, "lowest_empty_orbital": {"eV": 2.87, "percent_on_the_guest": 23}}, "+1": {"nearest_atoms_Å": {"S": [2.38, 2.39, 2.41, 2.41]}, "guest_off_its_site_Å": 0.05, "largest_move_of_a_host_atom_Å": 0.1, "the_cell's_moment_μB": 1, "moment_on_the_guest_μB": 0.21, "highest_filled_orbital": {"eV": 1.46, "percent_on_the_guest": 23}, "lowest_empty_orbital": {"eV": 2.51, "percent_on_the_guest": 23}}, "0": {"nearest_atoms_Å": {"S": [2.49, 2.49, 2.54, 2.54]}, "guest_off_its_site_Å": 0.23, "largest_move_of_a_host_atom_Å": 0.33, "the_cell's_moment_μB": 0, "highest_filled_orbital": {"eV": 1.41, "percent_on_the_guest": 22}, "lowest_empty_orbital": {"eV": 4.22, "percent_on_the_guest": 21}}}}, "DD-RSH-CAM": {"moments_and_shares": "Hirshfeld's and Voronoi's, in our DFT code", "nearest_atoms_of_the_replaced_atom_Å": {"S": [2.33, 2.33, 2.34, 2.34]}, "by_charge": {"+2": {"nearest_atoms_Å": {"S": [2.23, 2.23, 2.23, 2.23]}, "guest_off_its_site_Å": 0.01, "largest_move_of_a_host_atom_Å": 0.11, "the_cell's_moment_μB": 0, "highest_filled_orbital": {"eV": -0.23, "percent_on_the_guest": 0}, "lowest_empty_orbital": {"eV": 3.72, "percent_on_the_guest": 22}}, "+1": {"nearest_atoms_Å": {"S": [2.36, 2.37, 2.39, 2.39]}, "guest_off_its_site_Å": 0.06, "largest_move_of_a_host_atom_Å": 0.09, "the_cell's_moment_μB": 1, "moment_on_the_guest_μB": 0.22, "highest_filled_orbital": {"eV": 1.77, "percent_on_the_guest": 24}, "lowest_empty_orbital": {"eV": 3.34, "percent_on_the_guest": 24}}, "0": {"nearest_atoms_Å": {"S": [2.48, 2.49, 2.55, 2.55]}, "guest_off_its_site_Å": 0.41, "largest_move_of_a_host_atom_Å": 0.41, "the_cell's_moment_μB": 0, "highest_filled_orbital": {"eV": 1.49, "percent_on_the_guest": 24}, "lowest_empty_orbital": {"eV": 4.76, "percent_on_the_guest": 28}}, "-1": {"nearest_atoms_Å": {"S": [2.48, 2.51, 2.51, 3.05], "Zn": [3.06, 3.07]}, "guest_off_its_site_Å": 0.94, "largest_move_of_a_host_atom_Å": 0.39, "the_cell's_moment_μB": 1, "moment_on_the_guest_μB": 0.48, "highest_filled_orbital": {"eV": 3.12, "percent_on_the_guest": 45}, "lowest_empty_orbital": {"eV": 4.93, "percent_on_the_guest": 29}}}}}, "structure": {"host": {"relaxed_in": "r²SCAN", "relaxed_by": "our DFT code", "cell": {"a": 5.39}, "sites": [["Zn", "4a", 0, 0, 0], ["S", "4c", 0.25, 0.25, 0.25]], "starting_structure": "a measured one from the Crystallography Open Database"}, "defect_in_r²SCAN": {"supercell_vectors_Å": [[-8.085, 0.0, 8.085], [0.0, 8.085, 8.085], [-8.085, 8.085, 0.0]], "the_16_nearest_atoms_from_the_guest_by_charge_Å": {"+2": [["S", -1.3, 1.28, -1.3], ["S", 1.3, 1.28, 1.31], ["S", 1.29, -1.31, -1.29], ["S", -1.29, -1.32, 1.3], ["Zn", 0.06, 2.73, -2.74], ["Zn", 2.73, -2.74, 0.07], ["Zn", 2.74, -0.07, 2.74], ["Zn", -2.74, 0.06, 2.74], ["Zn", -0.07, -2.74, -2.73], ["Zn", -2.73, -2.75, -0.07], ["Zn", -2.74, -0.07, -2.74], ["Zn", -0.07, 2.73, 2.75], ["Zn", 2.75, 2.73, -0.07], ["Zn", 0.07, -2.75, 2.74], ["Zn", 2.74, 0.06, -2.74], ["Zn", -2.75, 2.74, 0.07]], "+1": [["S", -1.38, 1.41, -1.39], ["S", 1.38, 1.43, 1.37], ["S", 1.41, -1.37, -1.43], ["S", -1.43, -1.38, 1.4], ["Zn", 0.02, -2.7, 2.72], ["Zn", 2.72, -2.7, 0.01], ["Zn", 2.71, 0.0, 2.71], ["Zn", -0.04, -2.7, -2.74], ["Zn", -2.74, -2.7, -0.04], ["Zn", -2.73, 0.0, -2.73], ["Zn", -2.75, 0.07, 2.73], ["Zn", -0.05, 2.76, 2.72], ["Zn", 2.73, 0.07, -2.75], ["Zn", 2.73, 2.77, -0.05], ["Zn", -2.73, 2.76, 0.03], ["Zn", 0.04, 2.76, -2.74]], "0": [["S", 1.36, 1.64, 1.35], ["S", -1.4, 1.58, -1.39], ["S", 1.51, -1.26, -1.62], ["S", -1.62, -1.26, 1.51], ["Zn", -0.08, -2.5, 2.7], ["Zn", 2.7, -2.51, -0.08], ["Zn", -0.03, -2.51, -2.79], ["Zn", -2.8, -2.51, -0.02], ["Zn", 2.65, 0.21, 2.66], ["Zn", -2.73, 0.2, -2.73], ["Zn", 2.72, 0.26, -2.81], ["Zn", -2.82, 0.26, 2.72], ["Zn", -0.06, 2.93, 2.66], ["Zn", 2.66, 2.93, -0.07], ["Zn", -0.02, 2.91, -2.73], ["Zn", -2.73, 2.91, -0.02]]}}}, "notes": {"on all the methods": ["Charges from +2 to −2 were calculated, in a supercell of 54 atoms whose images lie 11.4 Å apart. There, at one mean-value k-point, away from Γ, VASP relaxed 70 defect structures with PBEsol, and then, with r²SCAN, the best at each charge that the defect held. A relaxation stops, often at its first step in the second functional, once it is predicted to gain under 4 meV more in the first or 8 meV in the second (16 after its first step), and that gain is counted. One that runs out of steps may have up to 50 meV left. The size correction (after Kumagai and Oba) uses a static permittivity of 8.5. Of the structures in PBEsol, 44 began from random distortions, at charges of +2, +1, 0, −1 and −2. Where PBEsol left other forms near the best there, the lowest few were relaxed in r²SCAN too. Last, six in PBEsol began from the best structure of a nearby charge. That stage found no clearly lower state that is counted.", "Only the nearest neighbours are listed, so longer bonds may be left out.", "Every value leaves out spin–orbit coupling, which in r²SCAN narrows the host's gap by 0.02 eV (1%).", "The host was relaxed with its symmetry kept. On a coarser k-mesh that both codes took, VASP's gap with the supercell's PAW files differs from our DFT code's in HSE06 by −0.023 eV (−0.7%), and in DD-RSH-CAM by −0.018 eV (−0.4%).", "DD-RSH-CAM's share of exact exchange comes from the electronic permittivity in r²SCAN, and wasn't made self-consistent. Fitted to the screening in the random-phase approximation on r²SCAN's bands, its inverse range is 1.30 Å⁻¹.", "The search can still miss a lower structure. In 91 settled defects of a random sample, twelve further random starting structures at each charge that they held lowered the least energy at some Fermi level by over 0.1 eV in 11, in r²SCAN's first supercell. The median of those falls was 0.4 eV (17% of the gap), and the largest 1.9 eV. Counting unstable charges too, 27 of 424 states fell by over 0.1 eV. This record's values include no such further random structures.", "To scale any error here, 0.1 eV is 3% of this crystal's gap in HSE06. The tests and other runs of ours that the methods' notes cite mostly used earlier builds of the programs."], "on r²SCAN": ["Aligned by the mean electrostatic potential, HSE06's valence-band top lies 0.45 eV below r²SCAN's, and its conduction-band bottom 0.22 eV above r²SCAN's, whose gap is 2.70 eV with the supercell's settings. Unless it is said below, a deep level stays put while those edges move, so its depth changes by that edge's shift.", "That changed their energies by −0.01 eV at +2, 0.00 eV at +1, 0.00 eV at 0 and −0.02 eV at −1. The results include those changes, while the structures and the relaxation that follows a capture are the first cell's. Any other charge takes the change of the nearest one that was repeated. Counting from the valence-band top, the first cell alone gave (+2/+1) at 1.43 eV; (+1/0) at 1.68 eV.", "No negative state was found to be stable in the gap (though the crossing (0/−1) lies only 0.14 eV inside the conduction band).", "At a charge of +2, it has 4 S at 2.25 Å, where Zn had 4 S at 2.33 Å. At a charge of +1, with one unpaired electron and 90% of the atoms' spin on one Ge and four S, it has 4 S at 2.42 Å, where Zn had 4 S at 2.33 Å. At a charge of 0, it has 4 S at 2.54 Å, where Zn had 4 S at 2.33 Å.", "At a charge of −2 it or the atoms near it can rearrange, but the best such structure that was found misses being stable by 0.34 eV where it comes nearest: it has 4 S at 2.39 to 2.88 Å and 2 Zn at 2.45 to 2.49 Å, where Zn had 4 S at 2.33 Å, and lies 1.0 Å off the site, and one S atom has moved 1.1 Å away from the defect's site.", "At a charge of +1 the defect can capture an electron from the conduction-band bottom, which frees 1.70 eV. Of that relaxation, 0.12 eV is the correction for the cell's size, mostly for the ions' polarisation beyond it. The motion and its forces are only those within the cell. By the forces that set off that motion, the phonons' mean energy is 36 meV, and so the Huang–Rhys factor is 15. That makes the band 0.33 eV wide at half its height in the cold, and 0.42 eV at 300 K. The two states' parabolas cross 0.63 eV up, which is the classical barrier to capture without light. Any error in HSE06's gap passes into these energies. Stiff modes rule the phonons' mean energy, so the Huang–Rhys factor is a lower bound. In our tests of an earlier version of this method in GaN, emission peaks were 0.15 to 0.9 eV too low, or 4 to 26% of its gap.", "With the Fermi level less than 0.82 eV above the valence-band top its energy is below zero, so it would form until it had pushed the Fermi level back.", "The charge +1 is stable by only 0.12 eV, which is within this method's error, so it may not be stable at all. HSE06 often makes so wide a gap too narrow, by a few tenths of an eV or, in the widest, by over 2 eV, so levels may lie further from one edge or both than is given, and one just inside the true gap may be missed. The edges' error also passes into the formation energies of charged states, and of those with a shallow or localised carrier.", "The chemical potentials rest on energies at 0 K in r²SCAN, by our DFT code, of the elements, the host and any competing phases, each relaxed within its symmetry and searched for lower magnetic states in small cells. Those phases were picked from lists of known and predicted crystals by earlier calculations and learned potentials' estimates, so one may have been missed. Unmeasured cells that seem to be only the host with a little of the guest weren't counted."], "on HSE06": ["Our DFT code then relaxed the perfect cell and six of the defect's structures in HSE06, on the same lattice. The perfect cell's atoms hardly moved. The valence-band top is the perfect cell's highest level, moved by HSE06's step from its k-point to the true top, and the gap of 3.4 eV is HSE06's by our DFT code.", "At each structure's end our DFT code searched for a lower electronic state, with the net spin free. The atoms were held in that search, so it can miss a state that is lower only once they have moved. For the states that count it found none more than 0.03 eV lower.", "At a charge of 0 the defect was also relaxed from the structure and spin that it has in DD-RSH-CAM, which gave no clearly lower state that it holds tightly.", "That changed their energies by −0.01 eV at +2, 0.00 eV at +1, 0.00 eV at 0 and −0.02 eV at −1. HSE06 wasn't run in that cell, and its energies at those charges are given the same changes. Any other charge takes the change of the nearest one that was repeated.", "No negative state was found to be stable in the gap (though the crossing (0/−1) lies only 0.20 eV inside the conduction band).", "Counting from the valence-band top, the study from r²SCAN's energies, in the same gap, has (+2/+1) at 1.44 eV; (+1/0) at 1.67 eV.", "At a charge of +2, it has 4 S at 2.25 Å, where Zn had 4 S at 2.33 Å. At a charge of +1, with one unpaired electron and 82% of the atoms' spin on one Ge and four S, it has 4 S at 2.38 to 2.41 Å, where Zn had 4 S at 2.33 Å. At a charge of 0, it has 4 S at 2.49 to 2.54 Å, where Zn had 4 S at 2.33 Å.", "At a charge of −2 it can rearrange, but the best such structure that was found misses being stable by 0.46 eV where it comes nearest: it has 4 S at 2.38 to 2.87 Å and 2 Zn at 2.48 to 2.51 Å, where Zn had 4 S at 2.33 Å, and lies 1.0 Å off the site, and one S atom has moved 1.1 Å away from the defect's site.", "The defect's own relaxation in HSE06 gained 0.00 eV at +2, 0.02 eV at +1, 0.01 eV at 0, 0.01 eV at −1 and 0.02 eV at −2.", "Of that relaxation, 0.13 eV is the correction for the cell's size, mostly for the ions' polarisation beyond it. The motion and its forces are only those within the cell. By the forces that set off that motion, the phonons' mean energy is 33 meV, and so the Huang–Rhys factor is 17. That makes the band 0.32 eV wide at half its height in the cold, and 0.43 eV at 300 K. The two states' parabolas cross 0.59 eV up, which is the classical barrier to capture without light. Any error in HSE06's gap passes into these energies. Stiff modes rule the phonons' mean energy, so the Huang–Rhys factor is a lower bound. This hybrid's light, as it's calculated here, wasn't checked against measurement.", "The charge +1 is stable by only 0.05 eV, which is within this method's error, so it may not be stable at all. HSE06 often makes so wide a gap too narrow, by a few tenths of an eV or, in the widest, by over 2 eV, so levels may lie further from one edge or both than is given, and one just inside the true gap may be missed."], "on DD-RSH-CAM": ["Our DFT code then relaxed the perfect cell and six of the defect's structures in DD-RSH-CAM, on the same lattice. The perfect cell's atoms hardly moved. The valence-band top is the perfect cell's highest level, moved by DD-RSH-CAM's step from its k-point to the true top, and the gap of 4.1 eV is DD-RSH-CAM's by our DFT code. DD-RSH-CAM's share of exact exchange falls from 100% at short range to 18% at long range, which is the inverse of the crystal's electronic permittivity, and is half way between at 0.4 Å.", "At each structure's end our DFT code searched for a lower electronic state, with the net spin free. The atoms were held in that search, so it can miss a state that is lower only once they have moved. For the states that count it found none more than 0.03 eV lower.", "At a charge of 0 the defect was also relaxed from the structure and spin that it has in HSE06, which gave no clearly lower state that it holds tightly.", "That changed their energies by −0.01 eV at +2, 0.00 eV at +1, 0.00 eV at 0 and −0.02 eV at −1. DD-RSH-CAM wasn't run in that cell, and its energies at those charges are given the same changes. Any other charge takes the change of the nearest one that was repeated.", "As the Fermi level rises through the gap, the defect's charge goes from +2 to +1, then 0, then −1. (+2/+1) lies 2.18 eV above the valence-band top and 1.91 eV below the conduction-band bottom. (+1/0) lies 2.24 eV above the valence-band top and 1.85 eV below the conduction-band bottom. (0/−1) lies 4.03 eV above the valence-band top and 0.06 eV below the conduction-band bottom.", "Counting from the valence-band top, the study from r²SCAN's energies, in HSE06's gap of 3.4 eV, has (+2/+1) at 1.44 eV; (+1/0) at 1.67 eV. That puts (+2/+1) 1.94 eV and (+1/0) 1.70 eV below HSE06's conduction-band bottom.", "At a charge of +2, it has 4 S at 2.23 Å, where Zn had 4 S at 2.33 Å. At a charge of +1, with one unpaired electron and 83% of the atoms' spin on one Ge and four S, it has 4 S at 2.36 to 2.39 Å, where Zn had 4 S at 2.33 Å. At a charge of 0, it has 4 S at 2.48 to 2.55 Å, where Zn had 4 S at 2.33 Å, and lies 0.4 Å off the site. At a charge of −1, with one unpaired electron and 48% of the atoms' spin on one Ge, it has 3 S at 2.50 Å, where Zn had 4 S at 2.33 Å (of which 1 S is now 3.05 Å away), and lies 0.9 Å off the site.", "At a charge of −2 it can rearrange, but the best such structure that was found misses being stable by 0.10 eV where it comes nearest: it has 4 S at 2.36 to 2.85 Å and 2 Zn at 2.51 to 2.54 Å, where Zn had 4 S at 2.33 Å, and lies 1.0 Å off the site, and one S atom has moved 1.1 Å away from the defect's site.", "The defect's own relaxation in DD-RSH-CAM gained 0.01 eV at +2, 0.04 eV at +1, 0.05 eV at 0, 0.02 eV at −1 and 0.06 eV at −2.", "At a charge of +1 the defect can capture a hole from the valence-band top, which frees 2.18 eV. The atoms then move, by 2.2 amu^½ Å in mass-weighted distance, and give 0.81 eV to phonons, so the emission peaks at 1.37 eV. Of that relaxation, 0.14 eV is the correction for the cell's size, mostly for the ions' polarisation beyond it. The motion and its forces are only those within the cell. By the forces that set off that motion, the phonons' mean energy is 37 meV, and so the Huang–Rhys factor is 22. That makes the band 0.41 eV wide at half its height in the cold, and 0.52 eV at 300 K. The two states' parabolas cross 0.58 eV up, which is the classical barrier to capture without light. Any error in DD-RSH-CAM's gap passes into these energies. Stiff modes rule the phonons' mean energy, so the Huang–Rhys factor is a lower bound. This hybrid's light, as it's calculated here, wasn't checked against measurement.", "The charge +1 is stable by only 0.03 eV, which is within this method's error, so it may not be stable at all. The level (0/−1) lies so near the conduction-band bottom that the charge −1 may not be stable."]}, "run_times": ["HSE06 single point, with a search for lower states, in our DFT code, 2 runs (54 atoms): 116 to 348 s each on 8 vCPUs (AMD EPYC, Intel Xeon).", "HSE06 relaxation, with a search for lower states, in our DFT code, 7 runs (54 atoms): 53 to 513 s each on 8 vCPUs (AMD EPYC, Intel Xeon).", "HSE06 band edges of the host in our DFT code (2 atoms): 4 s on 16 vCPUs (AMD EPYC).", "DD-RSH-CAM single point, with a search for lower states, in our DFT code, 2 runs (54 atoms): 165 to 218 s each on 8 vCPUs (AMD EPYC, Intel Xeon).", "DD-RSH-CAM relaxation, with a search for lower states, in our DFT code, 7 runs (54 atoms): 70 to 735 s each on 8 vCPUs (AMD EPYC, Intel Xeon).", "DD-RSH-CAM band edges of the host in our DFT code (2 atoms): 7 s on 16 vCPUs (AMD EPYC).", "HSE06 single point of a reference in our DFT code, 2 runs (2 atoms): 15 to 16 s each on 8 vCPUs (AMD EPYC).", "r²SCAN single point, with a search for lower states, in our DFT code, 4 runs (54 atoms): 27 to 119 s each on 8 vCPUs (AMD EPYC, Intel Xeon).", "r²SCAN single point of a reference in our DFT code, 2 runs (2 atoms): 3 to 4 s each on 8 vCPUs (AMD EPYC).", "G₀W₀ of the host in our DFT code (2 atoms): 7 s on 16 vCPUs (AMD EPYC).", "G₀W₀ of a doped supercell in our DFT code, 2 runs (54 atoms): 99 to 128 s each on 16 vCPUs (AMD EPYC, Intel Xeon)."]}